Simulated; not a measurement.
{"material": "amorphous SiO₂/largely crystalline HfO₂ with an oxide layer of 75% Ta and 25% Ce", "family": "dipole layers between amorphous silica and largely crystalline hafnia", "design": {"dopant": "Ce", "codopant": "Ta", "share": 75}, "added_cations_1e14_per_cm2": {"Ce": 1.81, "Ta": 5.44}, "method": "Learned potentials made this structure. NEP89 quenched the two films, and PET-MAD relaxed them, and then, with every mass set to 25 u, melted the middle of the stack at 5000 K, held it at 3200 K for 4.5 ps, cooled it to 1400 K in 9 ps and then to 100 K, and relaxed it. r²SCAN at 500 eV (PAW, Γ point, dipole correction) then relaxed it for up to 12 steps, towards 0.12 eV/Å. Atoms tagged 0 stayed where the potentials put them, and those tagged 2 moved as one body. The undoped stacks' and crystalline oxides' values were calculated beforehand in the DFT code, with the same PAW files. A threshold shift is the vacuum step of a blank, which is the same stack with a layer of HfO₂, less this stack's.", "check_against_measurements": "This method missed its check: for six elements, differences between mean shifts were 0.32 V off, where 0.25 was allowed and predicting no change gives 0.44. That supports a large change's direction, and not its size. The other quantities are unchecked. No measured shift was compared for Ce.", "limits": "There is no silicon channel, gate metal or fixed charge, and the layer was put at the interface by hand. The potentials have no explicit long-range electrostatics. PET-MAD's energies favour large dipoles more than r²SCAN's do, so it probably exaggerates differences between layers. The slab's free faces can set its gap. The melt's height is fixed by an assumed volume for each oxide, which the added thickness mostly repeats.", "note": "This is one small glass. Its step scatters from glass to glass by 0.6 to 1.2 V, depending on the layer, so only the mean of many is a prediction. A state's shares are as the DFT code divides it among the atoms, and another division would give other shares.", "zero_of_the_shifts": "The blank only adds HfO₂ to HfO₂, which should shift nothing, yet its vacuum step lies 0.26 ± 0.05 V from that of the stack with no layer, for an unknown cause. So the zero of these shifts is unsure by about that much, and those from the blank were mostly more negative than the measured ones.", "threshold_shift_of_all_cells_V": {"mean": -0.377, "standard_error": 0.063, "cells": 125, "mean_from_the_stack_with_no_layer": -0.113}, "r2SCAN": {"vacuum_step_hafnia_less_silica_eV": -1.416, "slab_gap_eV": 1.116, "highest_filled_state_shares": {"O": 0.94, "Si": 0.0, "Hf": 0.05, "Ce": 0.0, "Ta": 0.01}, "lowest_empty_state_shares": {"O": 0.04, "Si": 0.0, "Hf": 0.0, "Ce": 0.95, "Ta": 0.0}, "threshold_shift_V": -0.203, "largest_force_left_eV_per_angstrom": 0.11, "dopants": {"Ce": {"effective_coordination_number": 4.22, "oxygen_bond_angstrom": 2.204, "share_of_its_oxygens_on_Si": 0.12, "share_of_its_oxygens_on_Hf": 0.88}, "Ta": {"effective_coordination_number": 5.17, "oxygen_bond_angstrom": 1.944, "share_of_its_oxygens_on_Si": 0.34, "share_of_its_oxygens_on_Hf": 0.59}}, "Si_O_Si_bridges": 42, "oxygens_on_one_Si": 13, "O_O_bonds": 0}, "structure_from_the_learned_potentials": {"cell_angstrom": [10.5, 10.5, 30.0], "elements": "O O O O O O Si Si O Si Si O Si Si O O O Si O O O O O Si O Si O O O O O O Si O O Si Si Si O Si O O O O Si O O O Si O O Si Si Si O Si O O O Si O Si O O O Si O O O Si O O O Hf O Hf O O Hf O O O O O Hf Hf O O O O O O Hf O Hf O O O O Hf O O O O O O Hf Hf Hf Hf O O Hf O O O Hf Hf O O O Hf O O O Hf Hf Hf O Hf O O O Hf Hf O O Hf O O O O O Hf Ce O Ta O O O O O Ce O O Ta O O Ta O O O O O O Ta Ta Ta O O O", "tags": "010010110101110000001111100001100101110110010101000011100010001111111111211221122212122212112112111122211112121122222122212122222121121112112111111111111111111111111111111", "positions_angstrom": [[6.141, 8.973, 7.538], [10.288, 3.416, 11.747], [9.391, 1.949, 9.298], [10.166, 5.298, 6.492], [1.222, 7.825, 10.032], [6.963, 2.756, 8.65], [8.326, 3.196, 9.412], [2.211, 2.181, 17.475], [1.742, 6.793, 5.72], [4.567, 8.736, 10.691], [8.683, 5.002, 7.098], [3.42, 2.584, 16.444], [8.798, 3.811, 12.246], [2.56, 9.257, 13.056], [5.403, 3.307, 6.693], [3.148, 7.397, 7.897], [1.824, 9.548, 8.221], [3.17, 6.574, 6.492], [3.683, 3.306, 8.67], [4.172, 9.455, 9.287], [5.891, 9.516, 11.253], [8.522, 2.142, 16.026], [9.614, 7.31, 11.187], [3.738, 3.438, 10.348], [4.887, 7.196, 10.365], [0.199, 6.823, 6.242], [8.494, 9.266, 6.814], [4.538, 7.1, 5.764], [6.724, 8.22, 5.243], [4.171, 2.468, 13.819], [1.9, 1.839, 12.485], [7.877, 6.436, 6.877], [0.592, 8.653, 8.808], [2.271, 3.892, 10.936], [10.077, 9.801, 9.291], [8.983, 0.36, 9.834], [0.671, 7.673, 11.529], [7.244, 9.578, 12.134], [7.638, 0.006, 9.052], [8.205, 6.682, 11.659], [3.763, 0.036, 12.964], [3.407, 5.007, 6.744], [8.854, 4.558, 8.671], [1.427, 4.158, 13.555], [5.357, 8.448, 6.181], [8.57, 5.394, 12.58], [4.016, 9.436, 6.523], [2.01, 3.521, 18.455], [8.147, 7.855, 6.032], [7.968, 3.675, 6.413], [6.979, 1.038, 6.705], [7.304, 10.127, 7.526], [3.527, 1.604, 12.621], [5.593, 5.8, 10.109], [6.395, 3.507, 15.126], [4.506, 4.257, 7.659], [0.11, 7.644, 7.644], [5.345, 5.358, 8.573], [7.595, 7.964, 12.479], [3.329, 9.028, 7.972], [9.567, 7.525, 5.264], [6.842, 2.643, 7.041], [7.905, 3.427, 10.953], [2.165, 9.994, 14.576], [4.107, 2.055, 11.141], [8.028, 3.369, 15.095], [4.839, 4.559, 10.854], [0.999, 8.989, 12.458], [7.152, 6.118, 10.542], [1.339, 3.325, 12.159], [8.462, 10.442, 11.373], [3.359, 8.578, 11.742], [10.321, 3.637, 24.755], [1.217, 8.604, 15.684], [6.697, 8.042, 21.34], [10.319, 10.328, 23.23], [5.07, 9.209, 22.943], [6.815, 2.711, 20.855], [5.28, 6.895, 20.621], [5.069, 6.487, 22.744], [5.07, 3.958, 22.934], [6.818, 3.638, 24.753], [0.737, 2.052, 16.808], [8.569, 9.213, 22.937], [5.066, 1.597, 20.645], [6.819, 5.076, 23.224], [10.322, 6.444, 24.695], [10.317, 1.194, 24.707], [8.081, 6.956, 16.66], [1.569, 9.208, 22.938], [8.296, 8.763, 19.5], [5.398, 8.281, 18.647], [1.569, 7.735, 24.327], [3.568, 7.962, 20.484], [6.062, 6.397, 17.325], [8.57, 3.963, 22.941], [1.254, 6.18, 15.557], [6.775, 5.358, 21.182], [8.374, 2.983, 13.549], [3.592, 9.435, 18.958], [5.077, 1.237, 22.746], [8.57, 6.49, 22.741], [3.316, 8.884, 24.757], [8.776, 3.62, 19.529], [5.021, 3.16, 19.177], [1.755, 5.608, 19.481], [6.836, 4.27, 19.375], [1.57, 2.489, 24.332], [8.262, 7.086, 20.741], [5.069, 7.737, 24.33], [1.629, 9.124, 19.709], [10.297, 7.642, 20.535], [10.322, 5.074, 23.224], [3.32, 6.441, 24.699], [1.574, 6.485, 22.741], [10.318, 8.885, 24.754], [3.319, 10.322, 23.229], [6.88, 9.997, 18.688], [6.819, 6.444, 24.698], [6.82, 8.886, 24.756], [8.571, 1.242, 22.746], [1.485, 0.845, 20.46], [1.571, 3.956, 22.937], [5.049, 0.358, 19.067], [3.321, 3.635, 24.754], [3.32, 5.074, 23.224], [8.569, 7.74, 24.326], [5.071, 2.49, 24.328], [3.322, 1.193, 24.698], [8.529, 1.655, 20.592], [1.566, 1.235, 22.749], [7.231, 6.397, 19.152], [4.843, 5.602, 19.037], [6.82, 10.328, 23.231], [10.196, 8.946, 18.942], [5.905, 10.318, 16.653], [3.502, 5.432, 21.168], [8.57, 2.49, 24.333], [9.877, 7.665, 14.93], [10.257, 5.193, 21.075], [6.824, 1.195, 24.706], [10.207, 0.091, 21.113], [0.327, 2.518, 20.316], [1.741, 7.123, 20.759], [4.555, 9.587, 15.434], [3.36, 0.13, 21.035], [9.63, 0.927, 16.999], [3.22, 2.769, 20.795], [3.849, 5.082, 14.048], [10.112, 5.17, 17.89], [6.932, 4.61, 17.451], [2.916, 8.982, 17.016], [7.958, 8.784, 15.254], [8.953, 4.696, 15.396], [10.329, 10.176, 15.778], [9.752, 6.148, 16.318], [5.871, 7.809, 15.666], [8.126, 1.172, 18.663], [4.535, 3.745, 15.297], [2.769, 7.817, 14.114], [8.406, 9.753, 17.19], [2.55, 0.976, 18.536], [0.213, 7.808, 17.404], [6.917, 0.25, 20.842], [0.064, 0.378, 18.601], [2.164, 5.876, 13.93], [0.127, 4.258, 19.517], [3.451, 4.247, 19.634], [7.029, 10.064, 13.677], [4.604, 5.214, 16.448], [1.36, 6.423, 12.296]]}, "structure_after_r2SCAN": {"cell_angstrom": [10.5, 10.5, 30.0], "elements": "O O O O O O Si Si O Si Si O Si Si O O O Si O O O O O Si O Si O O O O O O Si O O Si Si Si O Si O O O O Si O O O Si O O Si Si Si O Si O O O Si O Si O O O Si O O O Si O O O Hf O Hf O O Hf O O O O O Hf Hf O O O O O O Hf O Hf O O O O Hf O O O O O O Hf Hf Hf Hf O O Hf O O O Hf Hf O O O Hf O O O Hf Hf Hf O Hf O O O Hf Hf O O Hf O O O O O Hf Ce O Ta O O O O O Ce O O Ta O O Ta O O O O O O Ta Ta Ta O O O", "tags": "010010110101110000001111100001100101110110010101000011100010001111111111211221122212122212112112111122211112121122222122212122222121121112112111111111111111111111111111111", "positions_angstrom": [[6.141, 8.973, 7.538], [10.335, 3.515, 11.665], [9.391, 1.949, 9.298], [10.166, 5.298, 6.492], [1.244, 7.818, 10.012], [6.963, 2.756, 8.65], [8.328, 3.199, 9.403], [2.198, 2.5, 17.307], [1.742, 6.793, 5.72], [4.561, 8.734, 10.68], [8.683, 5.002, 7.098], [3.417, 2.891, 16.294], [8.852, 3.914, 12.171], [2.537, 9.375, 12.986], [5.403, 3.307, 6.693], [3.148, 7.397, 7.897], [1.824, 9.548, 8.221], [3.17, 6.574, 6.492], [3.683, 3.306, 8.67], [4.172, 9.455, 9.287], [5.894, 9.52, 11.199], [8.49, 2.418, 15.973], [9.566, 7.488, 11.11], [3.77, 3.477, 10.334], [4.835, 7.182, 10.381], [0.199, 6.823, 6.242], [8.494, 9.266, 6.814], [4.538, 7.1, 5.764], [6.724, 8.22, 5.243], [4.235, 2.554, 13.759], [1.931, 1.942, 12.483], [7.877, 6.436, 6.877], [0.592, 8.653, 8.808], [2.331, 3.983, 10.942], [10.077, 9.801, 9.291], [8.99, 0.372, 9.816], [0.624, 7.796, 11.489], [7.23, 9.645, 12.08], [7.638, 0.006, 9.052], [8.198, 6.793, 11.615], [3.801, 0.115, 12.89], [3.407, 5.007, 6.744], [8.854, 4.558, 8.671], [1.412, 4.269, 13.532], [5.357, 8.448, 6.181], [8.629, 5.499, 12.488], [4.016, 9.436, 6.523], [1.99, 3.849, 18.269], [8.147, 7.855, 6.032], [7.968, 3.675, 6.413], [6.979, 1.038, 6.705], [7.304, 10.127, 7.526], [3.554, 1.692, 12.583], [5.599, 5.821, 10.102], [6.424, 3.794, 14.936], [4.506, 4.257, 7.659], [0.11, 7.644, 7.644], [5.345, 5.358, 8.573], [7.593, 8.051, 12.49], [3.329, 9.028, 7.972], [9.567, 7.525, 5.264], [6.842, 2.643, 7.041], [7.914, 3.471, 10.934], [2.144, 10.217, 14.445], [4.121, 2.081, 11.095], [8.042, 3.608, 14.988], [4.901, 4.556, 10.852], [0.992, 9.152, 12.338], [7.146, 6.216, 10.51], [1.369, 3.425, 12.14], [8.467, 10.489, 11.354], [3.366, 8.618, 11.748], [10.314, 3.958, 24.572], [1.213, 8.866, 15.589], [6.688, 8.334, 21.17], [10.312, 10.649, 23.046], [5.063, 9.531, 22.759], [6.812, 3.01, 20.681], [5.283, 7.193, 20.438], [5.062, 6.809, 22.56], [5.063, 4.279, 22.75], [6.81, 3.96, 24.569], [0.738, 2.34, 16.617], [8.562, 9.534, 22.754], [5.058, 1.924, 20.458], [6.812, 5.398, 23.04], [10.315, 6.765, 24.512], [10.31, 1.516, 24.523], [8.075, 7.248, 16.483], [1.562, 9.529, 22.755], [8.296, 9.061, 19.379], [5.414, 8.608, 18.468], [1.562, 8.057, 24.143], [3.582, 8.284, 20.32], [6.048, 6.691, 17.149], [8.563, 4.284, 22.757], [1.228, 6.267, 15.524], [6.762, 5.658, 20.991], [8.454, 3.118, 13.499], [3.603, 9.754, 18.824], [5.07, 1.558, 22.562], [8.562, 6.811, 22.557], [3.309, 9.205, 24.574], [8.773, 3.896, 19.37], [5.017, 3.486, 19.011], [1.727, 5.921, 19.337], [6.843, 4.562, 19.197], [1.562, 2.81, 24.148], [8.258, 7.384, 20.567], [5.062, 8.058, 24.146], [1.631, 9.436, 19.539], [10.302, 7.948, 20.38], [10.315, 5.396, 23.04], [3.313, 6.762, 24.515], [1.567, 6.806, 22.557], [10.311, 9.206, 24.57], [3.312, 10.643, 23.045], [6.88, 10.283, 18.567], [6.812, 6.766, 24.514], [6.813, 9.207, 24.572], [8.564, 1.564, 22.562], [1.478, 1.149, 20.283], [1.564, 4.277, 22.753], [5.053, 0.683, 18.871], [3.314, 3.956, 24.57], [3.313, 5.395, 23.04], [8.562, 8.061, 24.142], [5.064, 2.812, 24.144], [3.315, 1.514, 24.515], [8.535, 1.968, 20.423], [1.558, 1.557, 22.565], [7.214, 6.697, 18.97], [4.809, 5.932, 18.819], [6.813, 10.649, 23.047], [10.183, 9.252, 18.803], [6.018, 10.617, 16.45], [3.505, 5.759, 20.978], [8.563, 2.811, 24.149], [9.93, 7.898, 14.796], [10.22, 5.496, 20.908], [6.817, 1.516, 24.522], [10.195, 0.394, 20.928], [0.329, 2.819, 20.143], [1.747, 7.459, 20.592], [4.586, 9.891, 15.305], [3.367, 0.451, 20.838], [9.649, 1.202, 16.869], [3.208, 3.096, 20.608], [3.835, 5.244, 13.839], [10.057, 5.472, 17.775], [6.927, 4.909, 17.269], [2.956, 9.296, 16.866], [8.017, 9.074, 15.169], [8.949, 4.946, 15.267], [10.298, 10.434, 15.609], [9.752, 6.393, 16.171], [5.862, 8.128, 15.52], [8.158, 1.446, 18.507], [4.563, 3.993, 15.126], [2.653, 7.983, 14.09], [8.467, 9.995, 17.106], [2.551, 1.307, 18.367], [0.206, 8.086, 17.282], [6.902, 0.555, 20.66], [0.104, 0.678, 18.443], [2.116, 6.01, 13.886], [0.125, 4.563, 19.367], [3.434, 4.574, 19.451], [6.978, 10.219, 13.585], [4.607, 5.5, 16.229], [1.23, 6.545, 12.311]]}, "run_times": ["melt and quench of 2 cells with the learned potential PET-MAD, 64 runs (171 atoms): 2,213 to 5,624 s each on 4 vCPUs (AMD EPYC, Intel Xeon).", "r²SCAN relaxation, 128 runs (171 atoms): 453 to 12,162 s each on 16 vCPUs (AMD EPYC, Intel Xeon).", "HSE06 single point, 4 runs (171 atoms): 829 to 1,451 s each on 16 vCPUs (Intel Xeon)."]}